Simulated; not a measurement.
{"formula": "Ca6Zn2Sn", "space_group": "Immm", "property": "relaxed structure and formation energy", "method": {"name": "r²SCAN", "program": "dft", "known_error": "On alloys and other crystals with few anions or none in our tests, it missed measured formation enthalpies by 0.05 eV per atom and volumes by 1.5% on average. Its competing phases and elements may have used any of our builds. Put on one zero, their energies agreed within 0.13 meV per atom in nine of ten, but about one magnetic run in fifty ended in another state."}, "notes": ["A learned potential took the relaxation's first steps, and DFT finished it. No distortion of lower symmetry was looked for, except any that an order of spins or orbitals brings, so the crystal may be unstable against one.", "The values with spin–orbit coupling rest on a further run, with no atom moved. All the others leave it out.", "The hull is built from a list of measured and predicted phases of these elements, in the same method. Most of those were relaxed by a learned potential and then loosely by DFT, which in a few left the potential's cell as it was.", "The states at the Fermi level are averaged over about 0.1 eV.", "A label such as Ca1 counts that element's sites, in the structure's order.", "The formation energy is relative to fcc Ca, hcp Zn and grey Sn.", "Our list of phases has no other structure of this formula, so none was compared.", "r²SCAN puts grey tin, the reference for Sn, about 0.1 eV per atom too far below white tin, the metal (against the real difference in Mehl et al., arXiv:2010.07168). So a metal's formation energy can be about 0.1 eV too high for each Sn atom, as our fit to measured intermetallics also finds, with a wide scatter. That changes its energy above the hull only where elemental Sn is a competing phase."], "structure": {"cell": {"a": 10.167, "b": 10.297, "c": 10.563}, "sites": [["Ca", "8l", 0, 0.2966, 0.2449], ["Ca", "8m", 0.2128, 0, 0.1752], ["Ca", "8n", 0.2722, 0.3178, 0], ["Zn", "4g", 0, 0.1302, 0], ["Zn", "4i", 0, 0, 0.3837], ["Sn", "2b", 0, 0.5, 0.5], ["Sn", "2d", 0.5, 0, 0.5]], "relaxed_in": "r²SCAN", "before_relaxation": {"source": "a calculated one from the Alexandria database", "space_group": "Immm", "cell": {"a": 10.162, "b": 10.303, "c": 10.626}, "sites": [["Ca", "8l", 0, 0.2976, 0.2457], ["Ca", "8m", 0.2122, 0, 0.1745], ["Ca", "8n", 0.2726, 0.3175, 0], ["Zn", "4g", 0, 0.1359, 0], ["Zn", "4i", 0, 0, 0.381], ["Sn", "2b", 0, 0.5, 0.5], ["Sn", "2d", 0.5, 0, 0.5]]}}, "values": {"formation_energy_eV_per_atom": -0.343, "energy_above_hull_meV_per_atom": 26, "cohesive_energy_eV_per_atom": 2.42, "band_gap_eV": 0.0, "states_at_fermi_level_per_eV_per_atom": 0.51, "unenhanced_sommerfeld_coefficient_mJ_per_K2_per_mol_of_atoms": 1.19, "density_g_per_cm3": 2.94, "volume_Å3_per_atom": 30.72, "magnetic_order": "none", "formation_energy_with_spin_orbit_eV_per_atom": -0.344, "band_gap_with_spin_orbit_eV": 0.0, "states_at_fermi_level_with_spin_orbit_per_eV_per_atom": 0.51, "dimensions_of_bonding": 3, "is_polar": false, "nearest_neighbours_Å": {"Zn–Zn": 2.46, "Ca–Zn": 3.09, "Ca–Sn": 3.33}, "neighbours": {"Ca1": "2 Zn at 3.10 and 3.39 Å, 2 Sn at 3.33 and 3.41 Å and 8 Ca at 3.69 to 3.81 Å", "Ca2": "3 Zn (1 at 3.09 and 2 at 3.15 Å), 1 Sn at 3.46 Å and 9 Ca at 3.69 to 3.91 Å", "Ca3": "3 Zn (2 at 3.22 and 1 at 3.38 Å), 2 Sn at 3.34 and 4.01 Å and 9 Ca at 3.74 to 3.91 Å", "Zn1 and Zn2": "1 Zn at 2.46 to 2.68 Å and 8 Ca at 3.09 to 3.39 Å", "Sn1": "12 Ca (4 at 3.41, 4 at 3.46 and 4 at 4.01 Å) [distorted icosahedron]", "Sn2": "8 Ca (4 at 3.33 and 4 at 3.34 Å)"}, "shortest_distances_of_other_pairs_Å": {"Zn–Sn": 3.81}, "lowest_mixture_of_other_formulas": [{"formula": "Ca2Zn", "space_group": "I4/mmm", "share_of_atoms": 0.667, "formation_energy_eV_per_atom": -0.171, "structure_is_by_analogy": true}, {"formula": "Ca2Sn", "space_group": "Pnma", "share_of_atoms": 0.333, "formation_energy_eV_per_atom": -0.766, "structure_is_from": "the Materials Project"}], "energy_above_that_mixture_meV_per_atom": 26}, "notes_on_the_results": {"notes": ["The relaxed crystal is itself among the listed phases, one from Alexandria.", "No lower state came from starting with parallel or opposed spins."]}, "run_times": {"relaxation_and_ground_state": ["The learned potential PET-MAD, first guess at the structure, which DFT may not use (18 atoms): 21 s on 4 vCPUs (AMD EPYC).", "r²SCAN single point, 2 runs (18 atoms): 12 s (72 k-points, light settings) and 61 s (3×3×3 k-mesh, spin-polarised) on 4 vCPUs (AMD EPYC).", "r²SCAN single point, 9 runs (18 atoms): from 15 s to 38 s (both of those: 72 k-points, spin-polarised, light settings) on 16 vCPUs (AMD EPYC), summing to 3.5 min.", "r²SCAN relaxation (18 atoms, 72 k-points, 5 steps): 15 s on 16 vCPUs (AMD EPYC).", "r²SCAN single point with band energies (18 atoms, 96 k-points, bands at 107 k-points): 25 s on 16 vCPUs (AMD EPYC).", "r²SCAN single point with density of states (18 atoms, 32 k-points, 256-point k-mesh for the density of states): 14 s on 16 vCPUs (AMD EPYC).", "r²SCAN+SOC single point with density of states (18 atoms, 32 k-points, 256-point k-mesh for the density of states): 50 s on 16 vCPUs (AMD EPYC).", "Together these used 91 vCPU-minutes."]}}